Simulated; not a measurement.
{"formula": "Ca2PtSn3", "space_group": "Fmmm", "property": "relaxed structure and formation energy", "method": {"name": "r²SCAN", "program": "our DFT code", "known_error": "On alloys and other crystals with few anions or none in our tests, it missed measured formation enthalpies by 0.05 eV per atom and volumes by 1.5% on average. Its competing phases and elements may have used any of our builds. Put on one zero, their energies agreed within 0.13 meV per atom in nine of ten, but about one magnetic run in fifty ended in another state."}, "notes": ["The values with spin–orbit coupling rest on a further run, with no atom moved. All the others leave it out. In our tests on six compounds, our DFT code and VASP differed by 0.01 eV per atom on average in the coupling's effect on the formation energy.", "The hull is built from a list of measured and predicted phases of these elements, in the same method. Most of those were relaxed by a learned potential and then loosely by DFT, which in a few left the potential's cell as it was.", "In our tests the cohesive energies of 22 transition metals missed by 0.4 eV per atom on average, and a compound carries its elements' errors in proportion.", "The states at the Fermi level are averaged over about 0.1 eV.", "A label such as Ca1 counts that element's sites, in the structure's order.", "The formation energy is relative to fcc Ca, fcc Pt and grey Sn.", "Our list of phases has no other structure of this formula, so none was compared.", "r²SCAN puts grey tin, the reference for Sn, about 0.1 eV per atom too far below white tin, the metal (against the real difference in Mehl et al., arXiv:2010.07168). So a metal's formation energy can be about 0.1 eV too high for each Sn atom, as our fit to measured intermetallics also finds, with a wide scatter. That changes its energy above the hull only where elemental Sn is a competing phase."], "values": {"formation_energy_eV_per_atom": -0.663, "energy_above_hull_meV_per_atom": 111, "cohesive_energy_eV_per_atom": 3.93, "band_gap_eV": 0.0, "states_at_fermi_level_per_eV_per_atom": 0.36, "unenhanced_sommerfeld_coefficient_mJ_per_K2_per_mol_of_atoms": 0.85, "density_g_per_cm3": 6.48, "volume_Å3_per_atom": 26.98, "magnetic_order": "none", "formation_energy_with_spin_orbit_eV_per_atom": -0.653, "band_gap_with_spin_orbit_eV": 0.0, "states_at_fermi_level_with_spin_orbit_per_eV_per_atom": 0.36, "dimensions_of_bonding": 3, "is_polar": false, "nearest_neighbours_Å": {"Pt–Sn": 2.58, "Ca–Pt": 3.37, "Ca–Sn": 3.37}, "neighbours": {"Ca1": "8 Sn (4 at 3.40 and 4 at 3.41 Å) and 4 Pt at 3.46 Å", "Ca2": "2 Pt at 3.37 Å and 10 Sn (4 at 3.37, 4 at 3.57 and 2 at 3.59 Å)", "Pt": "3 Sn (1 at 2.58 and 2 at 2.59 Å) and 6 Ca (2 at 3.37 and 4 at 3.46 Å)", "Sn1": "1 Pt at 2.58 Å, 2 Sn at 2.78 Å and 6 Ca (4 at 3.41 and 2 at 3.59 Å)", "Sn2": "1 Pt at 2.59 Å, 2 Sn at 2.78 Å and 6 Ca (2 at 3.37, 2 at 3.40 and 2 at 3.57 Å)"}, "lowest_mixture_of_other_formulas": [{"formula": "CaSn2", "space_group": "R-3m", "share_of_atoms": 0.5, "formation_energy_eV_per_atom": -0.548, "structure_is_by_analogy": true}, {"formula": "CaPtSn", "space_group": "Pnma", "share_of_atoms": 0.5, "formation_energy_eV_per_atom": -1.0, "structure_is_from": "the Materials Project"}], "energy_above_that_mixture_meV_per_atom": 111}, "structure": {"cell": {"a": 9.313, "b": 8.669, "c": 16.04}, "sites": [["Ca", "8f", 0.25, 0.25, 0.25], ["Ca", "8h", 0, 0.2399, 0], ["Pt", "8i", 0, 0, 0.1653], ["Sn", "8i", 0, 0, 0.3261], ["Sn", "16n", 0.2574, 0, 0.4133]], "relaxed_in": "r²SCAN", "before_relaxation": {"source": "a guess, made by putting other elements into a known structure and scaling its cell", "space_group": "Fmmm", "cell": {"a": 8.912, "b": 9.418, "c": 15.443}, "sites": [["Ca", "8f", 0.25, 0.25, 0.25], ["Ca", "8h", 0, 0.2457, 0], ["Pt", "8i", 0, 0, 0.167], ["Sn", "8i", 0, 0, 0.3338], ["Sn", "16n", 0.2495, 0, 0.4167]]}}, "notes_on_the_results": {"notes": ["DFT reaches this structure both by itself and after a learned potential has taken the relaxation's first steps. No distortion of lower symmetry was looked for, except any that an order of spins or orbitals brings, so the crystal may be unstable against one.", "No moments survive from a start with parallel spins."]}, "run_times": {"relaxation_and_ground_state": ["The learned potential PET-MAD, first guess at the structure, which DFT may not use (12 atoms): 10 s on 4 vCPUs (AMD EPYC).", "Our DFT code, r²SCAN single point, 4 runs (12 atoms): from 25 s (128 k-points, light settings) to 40 s (252 k-points) on 4 vCPUs (Intel Xeon), summing to 2.2 min.", "Our DFT code, r²SCAN single point (12 atoms, 128 k-points, spin-polarised, light settings): 6 s on 16 vCPUs (AMD EPYC).", "Our DFT code, r²SCAN relaxation (12 atoms, 128 k-points, 5 steps): 9 s on 16 vCPUs (AMD EPYC).", "Our DFT code, r²SCAN relaxation, 2 runs (12 atoms, 45 k-points): 20 s (3 steps) and 29 s (6 steps) on 4 vCPUs (Intel Xeon).", "Our DFT code, r²SCAN single point with band energies (12 atoms, 147 k-points, bands at 137 k-points): 14 s on 16 vCPUs (AMD EPYC).", "Our DFT code, r²SCAN single point with density of states (12 atoms, 75 k-points, 600-point k-mesh for the density of states): 13 s on 16 vCPUs (Intel Xeon).", "Our DFT code, r²SCAN+SOC single point with density of states (12 atoms, 75 k-points, 600-point k-mesh for the density of states): 55 s on 16 vCPUs (Intel Xeon).", "Together these used 38 vCPU-minutes."]}}